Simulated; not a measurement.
{"formula": "ScAl7N8", "space_group": "Cm", "property": "a dopant's or impurity's charge states, levels and formation energy", "of": {"defect": "Pt on Al's site", "site": ["Al", "2a", 0.5068, 0, 0.0055]}, "series": ["Guests on Al's site in ScAl7N8 (Cm)", "Pt on Al's site in different crystals"], "results": {"r²SCAN": {"method": {"name": "r²SCAN supercell at one k-point, searched from several starting structures in PBEsol, corrected for its size, and set against HSE06's band edges, with the energies of the states that are stable or nearly so from a larger supercell of 128 atoms", "program": "VASP 6.6.1 for the supercells and the alignment of the band edges, and our DFT code for the host's permittivities, gap in HSE06 and competing phases, with our own scripts for the search, the relaxations and the size correction", "known_error": "As it's run here, against 33 measured levels of 4d and 5d metals on a site (21 in Si or Ge), this method was 0.18 eV off on average, or 14% of the gap (35% at worst), and mostly too high, where guessing mid-gap is 26% off. Any that it didn't find in the gap (5) count as at its edge. That passed our mark. The tests of the method as it's run here weren't blind: the calculation, and our rules for which values count, were refined after results on those cases had been seen, though nothing was fitted to them. Formation energies were checked only for 8 interstitial 3d metals in Si, and were 0.43 eV (16%) from measured ones on average, and mostly too low.", "formation_energies": "They are VASP's, all lowered by 0.04 eV, which is our DFT code's difference from it on single points at a charge of 0, each with its own elements. That is because VASP's PAW files here are lighter."}, "values": {"host_band_gap_in_HSE06_eV": 5.35, "stable_charges": [3, 2, 1, 0, -1, -2, -3], "transition_levels": [{"charges": "+3/+2", "above_valence_band_eV": 0.21, "below_conduction_band_eV": 5.14}, {"charges": "+2/+1", "above_valence_band_eV": 1.07, "below_conduction_band_eV": 4.27}, {"charges": "+1/0", "above_valence_band_eV": 1.92}, {"charges": "0/-1", "above_valence_band_eV": 2.84, "below_conduction_band_eV": 2.5}, {"charges": "-1/-2", "above_valence_band_eV": 3.39, "below_conduction_band_eV": 1.96}, {"charges": "-2/-3", "above_valence_band_eV": 4.06, "below_conduction_band_eV": 1.28}], "formation_energy_with_fermi_level_at_valence_band_top_eV": {"+3": 2.12, "+2": 2.33, "+1": 3.4, "0": 5.32, "-1": 8.16, "-2": 11.55, "-3": 15.61}, "formation_energy_with_fermi_level_in_mid_gap_eV": 5.32, "growth_for_these_energies": {"favours_the_defect": "most", "chemical_potentials_from_elements_at_0_K_eV": {"Pt": -0.39, "Al": -2.23}, "in_equilibrium_with": ["the phases into which the crystal would decompose, in its place", "N₂ gas at 1000 K and 1 bar", "solid ScPt₃ from the Materials Project", "solid AlN from the Materials Project", "solid ScN from the Materials Project"]}, "unpaired_electrons": {"+3": 0, "+2": 1, "+1": null, "0": 1, "-1": null, "-2": 1, "-3": 0}, "capture_of_a_carrier": {"charge_before": -1, "captures": "hole", "zero_phonon_line_eV": 2.84, "relaxation_energy_eV": 0.97, "mean_phonon_energy_meV": 47, "huang_rhys_factor": null, "classical_barrier_to_nonradiative_capture_eV": 0.89, "emission_peak_if_radiative_eV": 1.87, "emission_width_at_300_K_eV": 0.59}}, "bader_charges": {"method": "Bader's partition of r²SCAN's density in our DFT code, on VASP's structures and spins, in units of e. They are usually much smaller than formal charges.", "by_the_cell's_charge": {"+3": {"guest": 1.22, "atom_that_it_replaces": 2.5, "nearest_neighbours": [{"element": "N", "count": 4, "mean_charge": -1.7, "in_the_perfect_crystal": -2.42}]}, "+2": {"guest": 1.06, "atom_that_it_replaces": 2.5, "nearest_neighbours": [{"element": "N", "count": 5, "mean_charge": -1.87, "in_the_perfect_crystal": -2.4}]}, "+1": {"guest": 0.86, "atom_that_it_replaces": 2.5, "nearest_neighbours": [{"element": "N", "count": 5, "mean_charge": -1.96, "in_the_perfect_crystal": -2.4}]}, "0": {"guest": 0.62, "atom_that_it_replaces": 2.5, "nearest_neighbours": [{"element": "N", "count": 5, "mean_charge": -2.04, "in_the_perfect_crystal": -2.4}]}, "−1": {"guest": 0.27, "atom_that_it_replaces": 2.5, "nearest_neighbours": [{"element": "N", "count": 4, "mean_charge": -2.05, "in_the_perfect_crystal": -2.42}]}, "−2": {"guest": -0.12, "atom_that_it_replaces": 2.5, "nearest_neighbours": [{"element": "N", "count": 3, "mean_charge": -2.04, "in_the_perfect_crystal": -2.39}]}, "−3": {"guest": -0.54, "atom_that_it_replaces": 2.5, "nearest_neighbours": [{"element": "Al", "count": 1, "mean_charge": 2.49, "in_the_perfect_crystal": 2.5}, {"element": "N", "count": 3, "mean_charge": -2.11, "in_the_perfect_crystal": -2.39}]}}}, "second_code": {"method": "Our DFT code repeated the stable states in r²SCAN as single points on VASP's structures and spins, with its own PAW files and its own energies of the elements. It then searched each for a lower electronic state, with the spin free and the atoms held. The structures, the band edges, any change in a larger supercell and any hydrogen-like estimate are taken from the first calculation, so those aren't checked.", "levels_above_valence_band": {"(+3/+2)": {"VASP_eV": 0.21, "dft_eV": 0.26, "difference_as_percent_of_the_gap": 0.9}, "(+2/+1)": {"VASP_eV": 1.07, "dft_eV": 1.11, "difference_as_percent_of_the_gap": 0.6}, "(+1/0)": {"VASP_eV": 1.92, "dft_eV": 1.92, "difference_as_percent_of_the_gap": 0.1}, "(0/−1)": {"VASP_eV": 2.84, "dft_eV": 2.84, "difference_as_percent_of_the_gap": 0.0}, "(−1/−2)": {"VASP_eV": 3.39, "dft_eV": 3.38, "difference_as_percent_of_the_gap": -0.2}, "(−2/−3)": {"VASP_eV": 4.06, "dft_eV": 4.06, "difference_as_percent_of_the_gap": -0.1}}, "formation_energy_from_the_elements_in_mid_gap": {"VASP_eV": 7.2, "dft_eV": 7.16, "difference_as_percent": -0.5}, "search_by_charge": {"+3": "It found no state more than 0.05 eV lower.", "+2": "It found no state more than 0.05 eV lower.", "+1": "It found no state more than 0.05 eV lower.", "0": "It found no state more than 0.05 eV lower.", "−1": "It found no state more than 0.05 eV lower.", "−2": "It found no state more than 0.05 eV lower.", "−3": "It found no state more than 0.05 eV lower."}}, "g0w0": {"method": "Our DFT code ran G₀W₀ from r²SCAN, without spin–orbit coupling, on the host's own cell, with a k-mesh of 3×3×3, and on the defect's closed shells, with the supercell's 64 sites and one k-point. A closed shell's quasiparticle gives the level with the atoms held, and our own code corrects that for the cell's size, taking its charge as a point. VASP's energy of the relaxation that follows is added where an electron leaves, and subtracted where one arrives. A level that takes several electrons at once is the mean of its steps. These levels weren't converged in the cell's size or checked against measurements, and a d or f level can depend strongly on the functional from which G₀W₀ starts.", "host's_gap_eV": 5.98, "levels": {"(+3/+2)": {"r²SCAN's_level_as_percent_of_HSE06's_gap": 4, "G₀W₀'s_level_above_its_valence_band_eV": 0.14, "as_percent_of_its_gap": 2, "steps": [{"from_charge": 3, "to_charge": 2, "G₀W₀'s_level_with_the_atoms_held_eV": 0.63, "r²SCAN's_relaxation_energy_eV": 0.45, "change_in_a_larger_supercell_eV": -0.04}]}, "(+2/+1)": {"r²SCAN's_level_as_percent_of_HSE06's_gap": 20, "G₀W₀'s_level_above_its_valence_band_eV": 1.09, "as_percent_of_its_gap": 18, "steps": [{"from_charge": 1, "to_charge": 2, "G₀W₀'s_level_with_the_atoms_held_eV": 0.51, "r²SCAN's_relaxation_energy_eV": 0.51, "change_in_a_larger_supercell_eV": 0.07}]}, "(+1/0)": {"r²SCAN's_level_as_percent_of_HSE06's_gap": 36, "G₀W₀'s_level_above_its_valence_band_eV": 2.05, "as_percent_of_its_gap": 34, "steps": [{"from_charge": 1, "to_charge": 0, "G₀W₀'s_level_with_the_atoms_held_eV": 2.55, "r²SCAN's_relaxation_energy_eV": 0.54, "change_in_a_larger_supercell_eV": 0.04}]}, "(−2/−3)": {"r²SCAN's_level_as_percent_of_HSE06's_gap": 76, "G₀W₀'s_level_above_its_valence_band_eV": 4.32, "as_percent_of_its_gap": 72, "steps": [{"from_charge": -3, "to_charge": -2, "G₀W₀'s_level_with_the_atoms_held_eV": 3.6, "r²SCAN's_relaxation_energy_eV": 0.62, "change_in_a_larger_supercell_eV": 0.09}]}}}}, "HSE06": {"method": {"name": "HSE06 supercell at one k-point, with the atoms relaxed from where r²SCAN left them after a search in PBEsol, and corrected for its size, with r²SCAN's changes of energy in a larger supercell of 128 atoms", "program": "Our DFT code, after the semilocal runs in VASP 6.6.1, with our own scripts for the search, the relaxations and the size correction", "known_error": "As it's run here, against 33 measured levels of 4d and 5d metals on a site (21 in Si or Ge), this method was 0.12 eV off on average, or 10% of the gap (32% at worst), and mostly too high, where guessing mid-gap is 26% off. Any that it didn't find in the gap (6) count as at its edge. That passed our mark. The tests of the method as it's run here weren't blind: the calculation, and our rules for which values count, were refined after results on those cases had been seen, though nothing was fitted to them."}, "values": {"host_band_gap_eV": 5.35, "stable_charges": [2, 1, 0, -1, -2, -3], "transition_levels": [{"charges": "+2/+1", "above_valence_band_eV": 0.83, "below_conduction_band_eV": 4.51}, {"charges": "+1/0", "above_valence_band_eV": 1.77, "below_conduction_band_eV": 3.57}, {"charges": "0/-1", "above_valence_band_eV": 2.74, "below_conduction_band_eV": 2.61}, {"charges": "-1/-2", "above_valence_band_eV": 3.28, "below_conduction_band_eV": 2.06}, {"charges": "-2/-3", "above_valence_band_eV": 3.97, "below_conduction_band_eV": 1.38}], "capture_of_a_carrier": {"charge_before": -1, "captures": "hole", "zero_phonon_line_eV": 2.74, "relaxation_energy_eV": 1.0, "mean_phonon_energy_meV": 47, "huang_rhys_factor": null, "classical_barrier_to_nonradiative_capture_eV": 0.75, "emission_peak_if_radiative_eV": 1.74, "emission_width_at_300_K_eV": 0.6}}}, "DD-RSH-CAM": {"method": {"name": "DD-RSH-CAM supercell at one k-point, with the atoms relaxed from where r²SCAN left them after a search in PBEsol, and corrected for its size, with r²SCAN's changes of energy in a larger supercell of 128 atoms", "program": "Our DFT code, after the semilocal runs in VASP 6.6.1, with our own scripts for the search, the relaxations and the size correction", "known_error": "As it's run here, against 31 measured levels of 4d and 5d metals on a site (21 in Si or Ge), this method was 0.17 eV off on average, or 13% of the gap (32% at worst), and mostly too high, where guessing mid-gap is 25% off. Any that it didn't find in the gap (6) count as at its edge. That passed our mark. It gave no value for 2 more. The tests of the method as it's run here weren't blind: the calculation, and our rules for which values count, were refined after results on those cases had been seen, though nothing was fitted to them."}, "values": {"host_band_gap_eV": 6.0, "stable_charges": [3, 2, 1, 0, -1, -2, -3], "transition_levels": [{"charges": "+3/+2", "above_valence_band_eV": 0.27, "below_conduction_band_eV": 5.74}, {"charges": "+2/+1", "above_valence_band_eV": 1.24, "below_conduction_band_eV": 4.77}, {"charges": "+1/0", "above_valence_band_eV": 2.17, "below_conduction_band_eV": 3.84}, {"charges": "0/-1", "above_valence_band_eV": 3.09, "below_conduction_band_eV": 2.92}, {"charges": "-1/-2", "above_valence_band_eV": 3.85, "below_conduction_band_eV": 2.15}, {"charges": "-2/-3", "above_valence_band_eV": 4.5, "below_conduction_band_eV": 1.5}], "capture_of_a_carrier": {"charge_before": -1, "captures": "hole", "zero_phonon_line_eV": 3.09, "relaxation_energy_eV": 0.97, "mean_phonon_energy_meV": 50, "huang_rhys_factor": null, "classical_barrier_to_nonradiative_capture_eV": 1.15, "emission_peak_if_radiative_eV": 2.11, "emission_width_at_300_K_eV": 0.6}}}}, "formation_energy_from_the_elements_in_mid_gap": {"about": "The guest comes from its element at 0 K, and any atom that it replaces returns to its own, so no compound limits their chemical potentials. The Fermi level is in the middle of HSE06's gap, and each method has its own lowest charge there. The elements have r²SCAN's structures and magnetic orders in each method, but for weak moments and moves worth under 0.05 eV, and any change that r²SCAN found in a larger supercell is added in each. Unless it's noted otherwise, the r²SCAN and rev-vdW-DF2 values are VASP's, shifted by our DFT code's difference from it on single points in r²SCAN. The HSE06 value comes from the same code and supercells as its levels, with no dispersion forces. The rev-vdW-DF2 value comes from single points in VASP on r²SCAN's structures and spins, at each charge within 0.5 eV of the lowest in r²SCAN. HSE06's and rev-vdW-DF2's formation energies haven't been checked against measurements. HSE06's value rests on elemental Pt, and a hybrid is poorly suited to a metal with partly filled d bands.", "r²SCAN": {"program": "VASP, shifted towards our DFT code", "charge": 0, "energy_eV": 7.16}, "HSE06": {"program": "our DFT code", "charge": 0, "energy_eV": 7.02, "by_charge_with_fermi_level_at_valence_band_top_eV": {"+2": 4.41, "+1": 5.25, "0": 7.02, "−1": 9.76, "−2": 13.04, "−3": 17.02}}, "rev-vdW-DF2": {"program": "VASP, shifted towards our DFT code", "charge": 0, "energy_eV": 6.96}, "agreement": {"on_the_sign": "they agree", "spread_eV": 0.2, "spread_as_percent_of_the_mean_size": 3}}, "explaining_quantities": {"about": "These are for the first supercell, and the charges that came out stable, except those whose energy is only an estimate. Each functional relaxes from the last one's structure, and stops once it's predicted to gain under 8 meV more (16 in r²SCAN, after its first step), so distances may be a few hundredths of an Å off its own minimum, or still the last one's. One k-point can split bonds that should be equal, by as much as 6% for a soft centre in a narrow gap, and so a splitting of that size doesn't show a real distortion. A guest's move off its site may be false too. Orbitals are Kohn–Sham ones at the supercell's one k-point, which misses the band edges, and count from that functional's own valence-band top with no correction for the cell's charge, so they aren't transition levels. The nearest atoms needn't all be bonded.", "host_band_edges_on_r²SCAN's_structure_with_the_mean_potentials_aligned": {"r²SCAN": {"valence_band_top_eV": 0.0, "conduction_band_bottom_eV": 4.67}, "HSE06": {"valence_band_top_eV": -0.62, "conduction_band_bottom_eV": 4.72}}, "host_static_permittivity_in_r²SCAN_principal_values": [8.4, 8.5, 10.1], "r²SCAN": {"moments_and_shares": "within VASP's atomic spheres", "nearest_atoms_of_the_replaced_atom_Å": {"N": [1.87, 1.87, 1.93, 1.95]}, "by_charge": {"+3": {"nearest_atoms_Å": {"N": [1.9, 1.9, 1.99, 2.16, 2.32]}, "guest_off_its_site_Å": 0.35, "largest_move_of_a_host_atom_Å": 0.31, "the_cell's_moment_μB": 0, "highest_filled_orbital": {"eV": -0.08, "percent_on_the_guest": 8}, "lowest_empty_orbital": {"eV": 0.65, "percent_on_the_guest": 40}}, "+2": {"nearest_atoms_Å": {"N": [1.97, 1.97, 2.02, 2.17, 2.33]}, "guest_off_its_site_Å": 0.35, "largest_move_of_a_host_atom_Å": 0.32, "the_cell's_moment_μB": 1, "moment_on_the_guest_μB": 0.35, "highest_filled_orbital": {"eV": 0.4, "percent_on_the_guest": 36}, "lowest_empty_orbital": {"eV": 1.09, "percent_on_the_guest": 43}}, "+1": {"is_settled": false, "nearest_atoms_Å": {"N": [2.04, 2.05, 2.05, 2.18, 2.33]}, "guest_off_its_site_Å": 0.39, "largest_move_of_a_host_atom_Å": 0.37, "the_cell's_moment_μB": 0, "highest_filled_orbital": {"eV": 0.8, "percent_on_the_guest": 40}, "lowest_empty_orbital": {"eV": 1.58, "percent_on_the_guest": 48}}, "0": {"nearest_atoms_Å": {"N": [2.1, 2.14, 2.14, 2.17, 2.37]}, "guest_off_its_site_Å": 0.36, "largest_move_of_a_host_atom_Å": 0.43, "the_cell's_moment_μB": 1, "moment_on_the_guest_μB": 0.41, "highest_filled_orbital": {"eV": 1.3, "percent_on_the_guest": 48}, "lowest_empty_orbital": {"eV": 2.15, "percent_on_the_guest": 54}}, "-1": {"is_settled": false, "nearest_atoms_Å": {"N": [2.12, 2.16, 2.16, 2.29]}, "guest_off_its_site_Å": 0.35, "largest_move_of_a_host_atom_Å": 0.51, "the_cell's_moment_μB": 2, "moment_on_the_guest_μB": 0.93, "highest_filled_orbital": {"eV": 1.42, "percent_on_the_guest": 57}, "lowest_empty_orbital": {"eV": 2.32, "percent_on_the_guest": 64}}, "-2": {"nearest_atoms_Å": {"N": [2.08, 2.14, 2.15, 2.72]}, "guest_off_its_site_Å": 0.54, "largest_move_of_a_host_atom_Å": 0.55, "the_cell's_moment_μB": 1, "moment_on_the_guest_μB": 0.43, "highest_filled_orbital": {"eV": 1.77, "percent_on_the_guest": 56}, "lowest_empty_orbital": {"eV": 2.55, "percent_on_the_guest": 58}}, "-3": {"nearest_atoms_Å": {"N": [2.13, 2.14, 2.34], "Al": [2.51]}, "guest_off_its_site_Å": 0.6, "largest_move_of_a_host_atom_Å": 0.6, "the_cell's_moment_μB": 0, "highest_filled_orbital": {"eV": 2.17, "percent_on_the_guest": 58}, "lowest_empty_orbital": {"eV": 5.3, "percent_on_the_guest": 4}}}}, "HSE06": {"moments_and_shares": "Hirshfeld's and Voronoi's, in our DFT code", "nearest_atoms_of_the_replaced_atom_Å": {"N": [1.88, 1.88, 1.93, 1.96]}, "by_charge": {"+2": {"nearest_atoms_Å": {"N": [1.94, 1.94, 1.99, 2.14, 2.31]}, "guest_off_its_site_Å": 0.36, "largest_move_of_a_host_atom_Å": 0.34, "the_cell's_moment_μB": 1, "moment_on_the_guest_μB": 0.39, "highest_filled_orbital": {"eV": 0.35, "percent_on_the_guest": 25}, "lowest_empty_orbital": {"eV": 1.95, "percent_on_the_guest": 34}}, "+1": {"nearest_atoms_Å": {"N": [2.02, 2.02, 2.02, 2.15, 2.31]}, "guest_off_its_site_Å": 0.39, "largest_move_of_a_host_atom_Å": 0.35, "the_cell's_moment_μB": 0, "highest_filled_orbital": {"eV": 0.78, "percent_on_the_guest": 29}, "lowest_empty_orbital": {"eV": 2.52, "percent_on_the_guest": 36}}, "0": {"nearest_atoms_Å": {"N": [2.09, 2.12, 2.12, 2.15, 2.35]}, "guest_off_its_site_Å": 0.36, "largest_move_of_a_host_atom_Å": 0.4, "the_cell's_moment_μB": 1, "moment_on_the_guest_μB": 0.46, "highest_filled_orbital": {"eV": 1.35, "percent_on_the_guest": 34}, "lowest_empty_orbital": {"eV": 3.07, "percent_on_the_guest": 41}}, "-1": {"nearest_atoms_Å": {"N": [2.13, 2.14, 2.14, 2.24]}, "guest_off_its_site_Å": 0.31, "largest_move_of_a_host_atom_Å": 0.48, "the_cell's_moment_μB": 2, "moment_on_the_guest_μB": 1.04, "highest_filled_orbital": {"eV": 1.46, "percent_on_the_guest": 42}, "lowest_empty_orbital": {"eV": 3.27, "percent_on_the_guest": 44}}, "-2": {"nearest_atoms_Å": {"N": [2.08, 2.13, 2.13, 2.69]}, "guest_off_its_site_Å": 0.51, "largest_move_of_a_host_atom_Å": 0.53, "the_cell's_moment_μB": 1, "moment_on_the_guest_μB": 0.51, "highest_filled_orbital": {"eV": 1.85, "percent_on_the_guest": 37}, "lowest_empty_orbital": {"eV": 3.59, "percent_on_the_guest": 44}}, "-3": {"nearest_atoms_Å": {"N": [2.09, 2.13, 2.36], "Al": [2.51]}, "guest_off_its_site_Å": 0.58, "largest_move_of_a_host_atom_Å": 0.57, "the_cell's_moment_μB": 0, "highest_filled_orbital": {"eV": 2.25, "percent_on_the_guest": 41}, "lowest_empty_orbital": {"eV": 6.15, "percent_on_the_guest": 2}}}}, "DD-RSH-CAM": {"moments_and_shares": "Hirshfeld's and Voronoi's, in our DFT code", "nearest_atoms_of_the_replaced_atom_Å": {"N": [1.87, 1.87, 1.94, 1.96]}, "by_charge": {"+3": {"nearest_atoms_Å": {"N": [1.86, 1.86, 1.94, 2.13, 2.3]}, "guest_off_its_site_Å": 0.36, "largest_move_of_a_host_atom_Å": 0.32, "the_cell's_moment_μB": 0, "highest_filled_orbital": {"eV": -0.18, "percent_on_the_guest": 2}, "lowest_empty_orbital": {"eV": 2.41, "percent_on_the_guest": 32}}, "+2": {"nearest_atoms_Å": {"N": [1.94, 1.94, 2.0, 2.13, 2.31]}, "guest_off_its_site_Å": 0.35, "largest_move_of_a_host_atom_Å": 0.33, "the_cell's_moment_μB": 1, "moment_on_the_guest_μB": 0.4, "highest_filled_orbital": {"eV": 0.23, "percent_on_the_guest": 23}, "lowest_empty_orbital": {"eV": 2.86, "percent_on_the_guest": 35}}, "+1": {"nearest_atoms_Å": {"N": [2.02, 2.02, 2.03, 2.15, 2.32]}, "guest_off_its_site_Å": 0.38, "largest_move_of_a_host_atom_Å": 0.35, "the_cell's_moment_μB": 0, "highest_filled_orbital": {"eV": 0.73, "percent_on_the_guest": 28}, "lowest_empty_orbital": {"eV": 3.41, "percent_on_the_guest": 36}}, "0": {"nearest_atoms_Å": {"N": [2.1, 2.12, 2.12, 2.14, 2.36]}, "guest_off_its_site_Å": 0.34, "largest_move_of_a_host_atom_Å": 0.4, "the_cell's_moment_μB": 1, "moment_on_the_guest_μB": 0.49, "highest_filled_orbital": {"eV": 1.26, "percent_on_the_guest": 32}, "lowest_empty_orbital": {"eV": 4.04, "percent_on_the_guest": 42}}, "-1": {"nearest_atoms_Å": {"N": [2.15, 2.15, 2.16, 2.24]}, "guest_off_its_site_Å": 0.27, "largest_move_of_a_host_atom_Å": 0.48, "the_cell's_moment_μB": 2, "moment_on_the_guest_μB": 1.14, "highest_filled_orbital": {"eV": 1.45, "percent_on_the_guest": 40}, "lowest_empty_orbital": {"eV": 4.27, "percent_on_the_guest": 46}}, "-2": {"nearest_atoms_Å": {"N": [2.09, 2.14, 2.15, 2.71]}, "guest_off_its_site_Å": 0.5, "largest_move_of_a_host_atom_Å": 0.53, "the_cell's_moment_μB": 1, "moment_on_the_guest_μB": 0.57, "highest_filled_orbital": {"eV": 1.84, "percent_on_the_guest": 39}, "lowest_empty_orbital": {"eV": 4.66, "percent_on_the_guest": 45}}, "-3": {"nearest_atoms_Å": {"N": [2.08, 2.14, 2.47], "Al": [2.45]}, "guest_off_its_site_Å": 0.63, "largest_move_of_a_host_atom_Å": 0.56, "the_cell's_moment_μB": 0, "highest_filled_orbital": {"eV": 2.22, "percent_on_the_guest": 38}, "lowest_empty_orbital": {"eV": 7.01, "percent_on_the_guest": 4}}}}}, "structure": {"host": {"relaxed_in": "r²SCAN", "relaxed_by": "our DFT code", "cell": {"a": 10.037, "b": 6.322, "c": 7.426, "beta": 132.42}, "sites": [["Sc", "2a", 0, 0, 0], ["Al", "2a", 0.0914, 0, 0.6677], ["Al", "2a", 0.5068, 0, 0.0055], ["Al", "2a", 0.5827, 0, 0.6645], ["Al", "4b", 0.2545, 0.253, 0.5017], ["Al", "4b", 0.3413, 0.2476, 0.1728], ["N", "2a", 0.2063, 0, 1.0004], ["N", "2a", 0.2828, 0, 0.6684], ["N", "2a", 0.7005, 0, 0.0034], ["N", "2a", 0.7621, 0, 0.6476], ["N", "4b", 0.0329, 0.2643, 0.1804], ["N", "4b", 0.4455, 0.2523, 0.5034]], "starting_structure": "an ordered model of a disordered alloy, made by putting other elements into a structure from the Materials Project or the Crystallography Open Database and relaxing it with the learned potential PET-OMat"}, "defect_in_r²SCAN": {"supercell_vectors_Å": [[-5.012, 6.322, 5.48], [5.012, 6.322, -5.48], [-5.026, 6.322, -5.484]], "the_16_nearest_atoms_from_the_guest_by_charge_Å": {"+3": [["N", -0.3, -1.5, 1.12], ["N", -0.3, 1.5, 1.12], ["N", -0.22, 0.0, -1.98], ["N", 2.16, 0.0, 0.03], ["N", -2.32, 0.0, 0.0], ["Al", -2.15, 0.0, -1.93], ["Al", -2.21, -1.65, 1.03], ["Al", -2.21, 1.65, 1.03], ["Sc", 0.34, -3.2, 0.02], ["Sc", 0.34, 3.2, 0.02], ["Al", 0.41, -1.68, -2.77], ["Al", 0.41, 1.68, -2.77], ["Al", 0.45, 1.57, 2.89], ["Al", 0.45, -1.57, 2.89], ["Al", 2.81, 0.0, -1.83], ["Al", 2.87, 1.59, 0.97]], "+2": [["N", -0.3, -1.51, 1.23], ["N", -0.3, 1.51, 1.23], ["N", -0.23, 0.0, -2.01], ["N", 2.17, 0.0, 0.07], ["N", -2.33, 0.0, 0.04], ["Al", -2.14, 0.0, -1.89], ["Al", -2.19, 1.63, 1.09], ["Al", -2.19, -1.63, 1.1], ["Sc", 0.31, -3.16, 0.08], ["Sc", 0.31, 3.16, 0.08], ["Al", 0.39, 1.67, -2.72], ["Al", 0.39, -1.67, -2.72], ["Al", 2.79, 0.0, -1.77], ["Al", 0.41, 1.56, 2.95], ["Al", 0.41, -1.56, 2.95], ["Al", 2.84, -1.58, 1.02]], "+1, not settled": [["N", -0.24, 0.0, -2.02], ["N", -0.3, 1.49, 1.37], ["N", -0.3, -1.49, 1.37], ["N", 2.18, 0.0, 0.13], ["N", -2.33, 0.0, 0.11], ["Al", -2.13, 0.0, -1.83], ["Al", -2.16, -1.61, 1.19], ["Al", -2.16, 1.61, 1.19], ["Sc", 0.29, -3.1, 0.18], ["Sc", 0.29, 3.1, 0.18], ["Al", 0.38, -1.68, -2.64], ["Al", 0.38, 1.68, -2.64], ["Al", 2.79, 0.0, -1.69], ["Al", 2.83, -1.56, 1.11], ["Al", 2.83, 1.56, 1.11], ["Al", 0.39, 1.54, 3.06]], "0": [["N", -0.29, 0.0, -2.08], ["N", -0.35, -1.59, 1.39], ["N", -0.35, 1.59, 1.39], ["N", 2.17, 0.0, 0.15], ["N", -2.36, 0.0, 0.12], ["Al", -2.15, 0.0, -1.81], ["Al", -2.17, -1.62, 1.2], ["Al", -2.17, 1.62, 1.2], ["Sc", 0.25, -3.09, 0.18], ["Sc", 0.25, 3.09, 0.18], ["Al", 0.32, 1.67, -2.63], ["Al", 0.32, -1.67, -2.63], ["Al", 2.75, 0.0, -1.68], ["Al", 2.79, -1.56, 1.12], ["Al", 2.79, 1.56, 1.12], ["Al", 0.34, -1.56, 3.06]], "-1, not settled": [["N", 2.12, 0.0, -0.12], ["N", -1.13, -1.53, 1.02], ["N", -1.13, 1.53, 1.02], ["N", -0.98, 0.0, -2.07], ["Al", 2.26, 1.62, 0.87], ["Al", 2.26, -1.63, 0.87], ["Al", 2.2, 0.0, -2.0], ["Sc", -0.38, 3.04, -0.08], ["Sc", -0.38, -3.04, -0.07], ["Al", -0.36, 1.56, 2.69], ["Al", -0.36, -1.56, 2.69], ["Al", -0.35, 1.6, -2.83], ["Al", -0.35, -1.6, -2.83], ["Al", -2.86, 0.0, -1.9], ["Al", -2.96, 1.54, 0.86], ["Al", -2.96, -1.54, 0.86]], "-2": [["N", 2.04, 0.01, -0.39], ["N", -1.27, -1.52, 0.82], ["N", -1.27, 1.53, 0.82], ["N", -1.13, 0.01, -2.47], ["Al", 2.11, -1.59, 0.64], ["Al", 2.11, 1.61, 0.64], ["Al", -0.46, -1.53, 2.46], ["Al", -0.46, 1.54, 2.46], ["Sc", -0.49, -2.98, -0.31], ["Sc", -0.49, 3.0, -0.31], ["Al", 2.07, 0.01, -2.26], ["N", 1.47, -1.57, 2.46], ["N", 1.47, 1.59, 2.46], ["Al", -3.08, -1.52, 0.63], ["N", -1.1, 0.01, 3.31], ["Al", -3.08, 1.54, 0.63]], "-3": [["N", -1.36, -1.42, 0.83], ["N", 2.08, 0.26, -0.43], ["N", -1.27, 1.8, 0.79], ["Al", 2.02, -1.37, 0.58], ["N", -1.15, 0.21, -2.49], ["Al", -0.46, -1.33, 2.41], ["Sc", -0.45, -2.76, -0.34], ["Al", 2.1, 1.81, 0.61], ["Al", -0.47, 1.74, 2.41], ["Al", 2.06, 0.21, -2.28], ["N", 1.47, -1.39, 2.46], ["Sc", -0.49, 3.2, -0.34], ["N", 1.46, 1.78, 2.43], ["Al", -0.49, -1.37, -3.09], ["N", 1.64, -2.98, -0.36], ["Al", -3.13, -1.35, 0.61]]}}}, "notes": {"on all the methods": ["Charges from +3 to −3 were calculated, in a supercell of 64 atoms whose images lie 9.8 Å apart. There, at one mean-value k-point, away from Γ, VASP relaxed 194 defect structures with PBEsol, and then, with r²SCAN, the best at each charge that the defect held. A relaxation stops, often at its first step in the second functional, once it is predicted to gain under 4 meV more in the first or 8 meV in the second (16 after its first step), and that gain is counted. One that runs out of steps may have up to 50 meV left. The size correction (after Kumagai and Oba) uses a static permittivity of 8.4 to 10.1 by axis. Of the structures in PBEsol, 60 began from random distortions on the reported site, at charges of +3, +2, +1, 0, −1, −2 and −3. Where PBEsol left other forms near the best there, the lowest few were relaxed in r²SCAN too. Last, eight in PBEsol began from the best structure of a nearby charge. That stage found no clearly lower state that is counted. Since the first supercell's size can decide between close structures, six more of them, at charges of −1, −2 and −3, were relaxed in r²SCAN in a larger one too. No clearly lower state came of that. Each of three sites of Al had its own search through the charges. The numbers here are for the site Al2, on which the defect costs least in r²SCAN, to within 0.05 eV, at a charge of 0. Of the five sites that Al has, only three were calculated.", "The levels on the other sites are only for information, and are from r²SCAN's energies in the first supercell, counted from HSE06's valence-band top.", "Only the nearest neighbours are listed, so longer bonds may be left out.", "An element's sites are numbered in the order in which the structure lists them.", "Every value leaves out spin–orbit coupling, which in r²SCAN hardly changes the host's gap. It is strong in the 5d shell of Pt, so any level or spin that involves that shell is less sure.", "The host was relaxed with its symmetry kept. On a coarser k-mesh that both codes took, VASP's gap with the supercell's PAW files differs from our DFT code's in HSE06 by −0.011 eV (−0.2%), and in DD-RSH-CAM by −0.051 eV (−0.8%). The conduction-band bottom is set by our DFT code's gap, so depths below it from VASP's cells would change by as much against VASP's own.", "DD-RSH-CAM's share of exact exchange comes from the electronic permittivity in r²SCAN, and wasn't made self-consistent. Fitted to the screening in the random-phase approximation on r²SCAN's bands, its inverse range is 1.42 Å⁻¹.", "The search can still miss a lower structure. In 91 settled defects of a random sample, twelve further random starting structures at each charge that they held lowered the least energy at some Fermi level by over 0.1 eV in 11, in r²SCAN's first supercell. The median of those falls was 0.4 eV (17% of the gap), and the largest 1.9 eV. Counting unstable charges too, 27 of 424 states fell by over 0.1 eV. This record's values include no such further random structures.", "To scale any error here, 0.1 eV is 1.9% of this crystal's gap in HSE06. The tests and other runs of ours that the methods' notes cite mostly used earlier builds of the programs."], "on r²SCAN": ["Aligned by the mean electrostatic potential, HSE06's valence-band top lies 0.62 eV below r²SCAN's, and its conduction-band bottom 0.05 eV above r²SCAN's, whose gap is 4.67 eV with the supercell's settings. Unless it is said below, a deep level stays put while those edges move, so its depth changes by that edge's shift.", "With r²SCAN, VASP also relaxed the states that are stable or nearly so in a larger supercell, of 128 atoms whose images lie 11.9 Å apart, and corrected them likewise. That changed their energies by 0.00 eV at +3, −0.04 eV at +2, +0.03 eV at +1, +0.08 eV at 0, +0.15 eV at −1, +0.27 eV at −2 and +0.36 eV at −3. The results include those changes, while the structures and the relaxation that follows a capture are the first cell's. Any other charge takes the change of the nearest one that was repeated. Counting from the valence-band top, the first cell alone gave (+3/+2) at 0.25 eV; (+2/+1) at 1.00 eV; (+1/0) at 1.87 eV; (0/−1) at 2.77 eV; (−1/−2) at 3.28 eV; (−2/−3) at 3.97 eV. A still larger cell might move (−1/−2) by up to as much again, either way.", "At a charge of +1, it has 5 N at 2.04 to 2.33 Å, where Al had 4 N at 1.87 to 1.95 Å, and lies 0.4 Å off the site. At a charge of 0, with one unpaired electron and 53% of the atoms' spin on one Pt, it has 5 N at 2.10 to 2.37 Å, where Al had 4 N at 1.87 to 1.95 Å, and lies 0.4 Å off the site. At a charge of +2, with one unpaired electron and 42% of the atoms' spin on one Pt, it has 5 N at 1.97 to 2.33 Å, where Al had 4 N at 1.87 to 1.95 Å, and lies 0.4 Å off the site. At a charge of +3, it has 4 N at 1.90 to 2.16 Å, where Al had 4 N at 1.87 to 1.95 Å, and lies 0.4 Å off the site. At a charge of −1, with two unpaired electrons and 59% of the atoms' spin on one Pt, it has 4 N at 2.12 to 2.29 Å, where Al had 4 N at 1.87 to 1.95 Å, and lies 0.3 Å off the site.", "These energies put the crystal 84 meV per atom above its competing phases of other formulas, so it is taken as level with them, which narrows the chemical potentials' range or fixes them.", "At a charge of −1 the defect can capture a hole from the valence-band top, which frees 2.84 eV. The atoms then move, by 10.4 amu^½ Å in mass-weighted distance, and give 0.97 eV to phonons, so the emission peaks at 1.87 eV. Of that relaxation, 0.22 eV is the correction for the cell's size, mostly for the ions' polarisation beyond it. The motion and its forces are only those within the cell. By the forces that set off that motion, the phonons' mean energy is 47 meV. That makes the band 0.50 eV wide at half its height in the cold, and 0.59 eV at 300 K. The two states' parabolas cross 0.89 eV up, which is the classical barrier to capture without light. Any error in HSE06's gap passes into these energies. Stiff modes rule the phonons' mean energy, and far softer ones the atoms' motion, so that Huang–Rhys factor can't be trusted. This isn't the light of a transition within Pt's own d or f shells, which wasn't calculated. The hole is taken from its band's edge, though by this method it first traps itself in this crystal, by 0.40 eV, which would lower the zero-phonon line by as much. In our tests of an earlier version of this method in GaN, emission peaks were 0.15 to 0.9 eV too low, or 4 to 26% of its gap.", "Where Pt has a partly filled d or f shell, its levels are less sure, since r²SCAN misplaces such a shell. The spin isn't settled, since in the first supercell, with two unpaired electrons the charge of +1 lies only about 0.12 eV higher than with none; and with no unpaired electrons the charge of −1 lies only about 0.08 eV higher than with two. That near the valence-band top, and at so high a charge, (+3/+2) may not lie in the gap at all, given the error of the correction for the cell's size.", "N₂ is taken as no richer than at 1000 K and 1 bar, and all else is at 0 K. With the Fermi level less than 0.14 eV below the conduction-band bottom its energy is below zero, so it would form until it had pushed the Fermi level back. No growth is in equilibrium with so unstable a crystal. ", "The size correction reaches 2.2 eV in the first supercell, so the energy at a charge of +3 and −3 is less sure. The level (+3/+2) lies inside r²SCAN's own valence band, and would leave the gap if it moved with that edge to HSE06's. By this method, the last hole at a charge of +3 is bound hardly more deeply, if at all, than one that traps itself in the perfect crystal, which gains 0.40 eV with its self-interaction avoided. So it may belong or pass to the host, and that charge may not be stable. Its structure at a charge of −2 and −3 isn't described here, and may differ by bonds that are broken or made. HSE06 often makes so wide a gap too narrow, by a few tenths of an eV or, in the widest, by over 2 eV, so levels may lie further from one edge or both than is given, and one just inside the true gap may be missed. The edges' error also passes into the formation energies of charged states, and of those with a shallow or localised carrier.", "The chemical potentials rest on energies at 0 K in r²SCAN, by our DFT code, of the elements, the host and any competing phases, each relaxed within its symmetry and searched for lower magnetic states in small cells. Those phases were picked from lists of known and predicted crystals by earlier calculations and learned potentials' estimates, so one may have been missed. Unmeasured cells that seem to be only the host with a little of the guest weren't counted."], "on HSE06": ["Our DFT code then relaxed the perfect cell and ten of the defect's structures in HSE06, on the same lattice. The perfect cell's atoms moved by up to 0.01 Å, which gained 0.01 eV, and the defect's structures were given the same moves beforehand. The valence-band top and the gap of 5.35 eV are HSE06's by our DFT code for the crystal's own cell, whose atoms were relaxed likewise, but on a k-mesh and with its symmetry kept. That hardly changed the gap.", "At each structure's end our DFT code searched for a lower electronic state, with the net spin free. The atoms were held in that search, so it can miss a state that is lower only once they have moved. For the states that count it found none more than 0.03 eV lower.", "With r²SCAN, VASP also relaxed the states that are stable or nearly so in a larger supercell, of 128 atoms whose images lie 11.9 Å apart, and corrected them likewise. That changed their energies by 0.00 eV at +3, −0.04 eV at +2, +0.03 eV at +1, +0.08 eV at 0, +0.15 eV at −1, +0.27 eV at −2 and +0.36 eV at −3. HSE06 wasn't run in that cell, and its energies at those charges are given the same changes. A still larger cell might move a level by up to as much again, either way. Any other charge takes the change of the nearest one that was repeated.", "As the Fermi level rises through the gap, the defect's charge goes from +2 to +1, then 0, then −1, then −2, then −3. (+2/+1) lies 0.83 eV above the valence-band top and 4.51 eV below the conduction-band bottom. (+1/0) lies 1.77 eV above the valence-band top and 3.57 eV below the conduction-band bottom. (0/−1) lies 2.74 eV above the valence-band top and 2.61 eV below the conduction-band bottom. (−1/−2) lies 3.28 eV above the valence-band top and 2.06 eV below the conduction-band bottom. (−2/−3) lies 3.97 eV above the valence-band top and 1.38 eV below the conduction-band bottom.", "Counting from the valence-band top, the study from r²SCAN's energies, in the same gap, has (+3/+2) at 0.21 eV; (+2/+1) at 1.07 eV; (+1/0) at 1.92 eV; (0/−1) at 2.84 eV; (−1/−2) at 3.39 eV; (−2/−3) at 4.06 eV.", "At a charge of +1, it has 5 N at 2.02 to 2.31 Å, where Al had 4 N at 1.88 to 1.95 Å, and lies 0.4 Å off the site. At a charge of +2, with one unpaired electron and 38% of the atoms' spin on one Pt, it has 5 N at 1.94 to 2.31 Å, where Al had 4 N at 1.88 to 1.95 Å, and lies 0.4 Å off the site. At a charge of 0, with one unpaired electron and 46% of the atoms' spin on one Pt, it has 5 N at 2.09 to 2.35 Å, where Al had 4 N at 1.88 to 1.95 Å, and lies 0.4 Å off the site. At a charge of −1, with two unpaired electrons and 52% of the atoms' spin on one Pt, it has 4 N at 2.13 to 2.24 Å, where Al had 4 N at 1.88 to 1.95 Å, and lies 0.3 Å off the site. At a charge of −2, with one unpaired electron and 51% of the atoms' spin on one Pt, it has 3 N at 2.08 to 2.13 Å, where Al had 4 N at 1.88 to 1.95 Å (of which 1 N is now 2.69 Å away), and lies 0.5 Å off the site.", "The defect's own relaxation in HSE06 gained 0.07 eV at +3, 0.04 eV at +2, 0.03 eV at +1, 0.02 eV at 0, 0.02 eV at −1, 0.02 eV at −2 and 0.04 eV at −3.", "At a charge of −1 the defect can capture a hole from the valence-band top, which frees 2.74 eV. The atoms then move, by 9.9 amu^½ Å in mass-weighted distance, and give 1.00 eV to phonons, so the emission peaks at 1.74 eV. Of that relaxation, 0.22 eV is the correction for the cell's size, mostly for the ions' polarisation beyond it. The motion and its forces are only those within the cell. By the forces that set off that motion, the phonons' mean energy is 47 meV. That makes the band 0.51 eV wide at half its height in the cold, and 0.60 eV at 300 K. The two states' parabolas cross 0.75 eV up, which is the classical barrier to capture without light. Any error in HSE06's gap passes into these energies. Stiff modes rule the phonons' mean energy, and far softer ones the atoms' motion, so that Huang–Rhys factor can't be trusted. This isn't the light of a transition within Pt's own d or f shells, which wasn't calculated. This hybrid's light, as it's calculated here, wasn't checked against measurement.", "Where Pt has a partly filled d or f shell, its levels are less sure, since its starting structures and spins come from semilocal functionals, and a hybrid too can misplace such a shell.", "HSE06 often makes so wide a gap too narrow, by a few tenths of an eV or, in the widest, by over 2 eV, so levels may lie further from one edge or both than is given, and one just inside the true gap may be missed."], "on DD-RSH-CAM": ["Our DFT code then relaxed the perfect cell and ten of the defect's structures in DD-RSH-CAM, on the same lattice. The perfect cell's atoms moved by up to 0.01 Å, which gained 0.01 eV, and the defect's structures were given the same moves beforehand. The valence-band top and the gap of 6.00 eV are DD-RSH-CAM's by our DFT code for the crystal's own cell, whose atoms were relaxed likewise, but on a k-mesh and with its symmetry kept. That hardly changed the gap. DD-RSH-CAM's share of exact exchange falls from 100% at short range to 22% at long range, which is the inverse of the crystal's electronic permittivity, and is half way between at 0.3 Å.", "At each structure's end our DFT code searched for a lower electronic state, with the net spin free. The atoms were held in that search, so it can miss a state that is lower only once they have moved. For the states that count it found none more than 0.03 eV lower.", "With r²SCAN, VASP also relaxed the states that are stable or nearly so in a larger supercell, of 128 atoms whose images lie 11.9 Å apart, and corrected them likewise. That changed their energies by 0.00 eV at +3, −0.04 eV at +2, +0.03 eV at +1, +0.08 eV at 0, +0.15 eV at −1, +0.27 eV at −2 and +0.36 eV at −3. DD-RSH-CAM wasn't run in that cell, and its energies at those charges are given the same changes. A still larger cell might move a level by up to as much again, either way. Any other charge takes the change of the nearest one that was repeated.", "As the Fermi level rises through the gap, the defect's charge goes from +3 to +2, then +1, then 0, then −1, then −2, then −3. (+3/+2) lies 0.27 eV above the valence-band top and 5.74 eV below the conduction-band bottom. (+2/+1) lies 1.24 eV above the valence-band top and 4.77 eV below the conduction-band bottom. (+1/0) lies 2.17 eV above the valence-band top and 3.84 eV below the conduction-band bottom. (0/−1) lies 3.09 eV above the valence-band top and 2.92 eV below the conduction-band bottom. (−1/−2) lies 3.85 eV above the valence-band top and 2.15 eV below the conduction-band bottom. (−2/−3) lies 4.50 eV above the valence-band top and 1.50 eV below the conduction-band bottom.", "Counting from the valence-band top, the study from r²SCAN's energies, in HSE06's gap of 5.3 eV, has (+3/+2) at 0.21 eV; (+2/+1) at 1.07 eV; (+1/0) at 1.92 eV; (0/−1) at 2.84 eV; (−1/−2) at 3.39 eV; (−2/−3) at 4.06 eV.", "At a charge of +1, it has 5 N at 2.02 to 2.32 Å, where Al had 4 N at 1.87 to 1.96 Å, and lies 0.4 Å off the site. At a charge of +2, with one unpaired electron and 40% of the atoms' spin on one Pt, it has 5 N at 1.94 to 2.31 Å, where Al had 4 N at 1.87 to 1.96 Å, and lies 0.4 Å off the site. At a charge of 0, with one unpaired electron and 49% of the atoms' spin on one Pt, it has 5 N at 2.10 to 2.36 Å, where Al had 4 N at 1.87 to 1.96 Å, and lies 0.3 Å off the site. At a charge of +3, it has 4 N at 1.86 to 2.13 Å, where Al had 4 N at 1.87 to 1.96 Å, and lies 0.4 Å off the site. At a charge of −1, with two unpaired electrons and 57% of the atoms' spin on one Pt, it has 4 N at 2.15 to 2.24 Å, where Al had 4 N at 1.87 to 1.96 Å, and lies 0.3 Å off the site.", "The defect's own relaxation in DD-RSH-CAM gained 0.11 eV at +3, 0.05 eV at +2, 0.04 eV at +1, 0.03 eV at 0, 0.04 eV at −1, 0.03 eV at −2 and 0.07 eV at −3.", "At a charge of −1 the defect can capture a hole from the valence-band top, which frees 3.09 eV. The atoms then move, by 9.3 amu^½ Å in mass-weighted distance, and give 0.97 eV to phonons, so the emission peaks at 2.11 eV. Of that relaxation, 0.23 eV is the correction for the cell's size, mostly for the ions' polarisation beyond it. The motion and its forces are only those within the cell. By the forces that set off that motion, the phonons' mean energy is 50 meV. That makes the band 0.52 eV wide at half its height in the cold, and 0.60 eV at 300 K. The two states' parabolas cross 1.1 eV up, which is the classical barrier to capture without light. Any error in DD-RSH-CAM's gap passes into these energies. Stiff modes rule the phonons' mean energy, and far softer ones the atoms' motion, so that Huang–Rhys factor can't be trusted. This isn't the light of a transition within Pt's own d or f shells, which wasn't calculated. This hybrid's light, as it's calculated here, wasn't checked against measurement.", "Where Pt has a partly filled d or f shell, its levels are less sure, since its starting structures and spins come from semilocal functionals, and a hybrid too can misplace such a shell. That near the valence-band top, and at so high a charge, (+3/+2) may not lie in the gap at all, given the error of the correction for the cell's size.", "In the study in r²SCAN, the last hole at a charge of +3 is bound hardly more deeply, if at all, than one that traps itself in the perfect crystal, which gains 0.40 eV with its self-interaction avoided. So it may belong or pass to the host, and that charge may not be stable."]}, "run_times": ["HSE06 single point, with a search for lower states, in our DFT code, 2 runs (64 atoms): 113 to 330 s each on 8 vCPUs (AMD EPYC).", "HSE06 relaxation, with a search for lower states, in our DFT code, 11 runs (64 atoms): 65 to 1,125 s each on 8 vCPUs (AMD EPYC, Intel Xeon).", "HSE06 band edges of the host in our DFT code (16 atoms): 15 s on 16 vCPUs (AMD EPYC).", "HSE06 relaxation of the host's own cell in our DFT code (16 atoms): 73 s on 8 vCPUs (Intel Xeon).", "HSE06 band edges of the host in our DFT code (16 atoms): 43 s on 8 vCPUs (AMD EPYC).", "DD-RSH-CAM single point, with a search for lower states, in our DFT code, 2 runs (64 atoms): 198 to 744 s each on 8 vCPUs (AMD EPYC, Intel Xeon).", "DD-RSH-CAM relaxation, with a search for lower states, in our DFT code, 11 runs (64 atoms): 95 to 874 s each on 8 vCPUs (AMD EPYC, Intel Xeon).", "DD-RSH-CAM band edges of the host in our DFT code (16 atoms): 23 s on 16 vCPUs (AMD EPYC).", "DD-RSH-CAM relaxation of the host's own cell in our DFT code (16 atoms): 127 s on 8 vCPUs (Intel Xeon).", "DD-RSH-CAM band edges of the host in our DFT code (16 atoms): 192 s on 8 vCPUs (Intel Xeon).", "HSE06 single point of a reference in our DFT code, 2 runs (1 atoms): 12 to 16 s each on 8 vCPUs (AMD EPYC).", "r²SCAN single point, with a search for lower states, in our DFT code, 8 runs (64 atoms): 39 to 309 s each on 8 vCPUs (AMD EPYC, Intel Xeon).", "r²SCAN single point of a reference in our DFT code, 2 runs (1 atoms): 3 s each on 8 vCPUs (AMD EPYC).", "G₀W₀ of the host in our DFT code (16 atoms): 14 s on 16 vCPUs (AMD EPYC).", "G₀W₀ of a doped supercell in our DFT code, 3 runs (64 atoms): 23 to 55 s each on 16 vCPUs (AMD EPYC)."]}